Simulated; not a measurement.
{"formula": "ZnMn2O4", "space_group": "I4_1/amd", "property": "the optical frequencies, with the atoms that move in each", "method": {"name": "lattice dynamics at Γ, starting from the crystal as relaxed in revTPSS", "program": "VASP 6.6.1", "run_in": "revTPSS", "as_run": ["VASP calculated the vibrations at Γ from displacements in revTPSS, for the relaxed crystal, in its magnetic order and averaged over that order's domains."], "in_general": "The harmonic frequencies at the zone centre of the primitive cell are calculated in the ground state's own method and magnetic order, for a metal or an insulator. They leave out the longitudinal shift, anharmonicity and the rest of the zone, so they can't show that a crystal is stable. Against 15 or more crystals' measurements, r²SCAN's and HSE06's highest frequency was typically 2 or 3% off, more if soft. Our DFT code gives the force constants, or VASP the forces on displaced atoms, from which our own scripts take them. The scripts impose the crystal's symmetry and the acoustic sum rule, and find the modes."}, "values": {"lowest_optical_vibration_at_Γ_in_cm⁻¹": 116, "highest_vibration_at_Γ_without_the_longitudinal_shift_in_cm⁻¹": 658}, "structure": {"origin_choice": 2, "cell": {"a": 5.715, "c": 9.287}, "sites": [["Zn", "4a", 0, 0.75, 0.125], ["Mn", "8d", 0, 0, 0.5], ["O", "16h", 0, 0.024, 0.2555]], "relaxed_in": "revTPSS", "starting_structure": "a measured one from the Crystallography Open Database"}, "notes_on_the_results": {"notes": ["VASP calculated the vibrations at Γ from displacements in revTPSS, for the relaxed crystal, in its magnetic order and averaged over that order's domains.", "Optical vibrations at Γ in cm⁻¹, each with the element that has the largest share of its kinetic energy: 116 (×2, 64% Mn), 148 (×2, 67% Mn), 158 (×2, 89% Zn), 159 (82% Zn), 164 (53% Zn), 194 (98% Mn), 211 (82% Mn), 236 (×2, 42% O), 258 (89% Mn), 268 (70% O), 281 (×2, 93% O), 288 (100% O), 340 (84% O), 351 (×2, 65% O), 352 (55% Mn), 361 (64% Mn), 381 (100% O), 395 (100% O), 426 (67% O), 461 (82% O), 484 (×2, 96% O), 490 (×2, 66% O), 510 (89% O), 564 (×2, 100% O), 590 (80% O), 600 (×2, 73% O), 612 (98% O), 643 (86% O), 658 (100% O). In a polar crystal these are the transverse frequencies.", "Each element's frequency in cm⁻¹, if one of its atoms moved in every primitive cell, all in step, with the other atoms held, as a root mean square over sites and directions: Zn 197, Mn 299 and O 451. The root mean square of all the frequencies at Γ, with the three acoustic ones as zero, is 384 cm⁻¹."]}, "run_times": {"this_calculation": ["VASP, revTPSS forces in one displaced cell for Γ phonons, 11 runs (14 atoms, 144 k-points, spin-polarised): 11 min to 1.9 h each on 16 vCPUs, summing to 8.5 h."]}}